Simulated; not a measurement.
{"film": "amorphous GeSe₂", "guest": "Ta", "charge": "+1", "method": "Plane-wave PAW DFT in our DFT code, at Γ, in fixed periodic cells with one added atom of the guest. Many starts were proposed by a learned potential, and r²SCAN found every structure here, with a cutoff of 330 eV, coarse grids and a held total spin. Energies are single points at those structures, with a free spin and the program's search for lower electronic states, in r²SCAN, r²SCAN+rVV10 and PBEsol at 570 eV, and in HSE06 and DD-PBE0 at 510 eV. (The cutoffs are smooth, and the program's warnings quote their upper ends, 10% higher.) Another method may prefer another site, spin or path than r²SCAN's. DD-PBE0 is PBE0 with 1/ε∞ of exact exchange, here 0.18. A full shell with a wide gap was tested for a magnetic state only in r²SCAN. There is no spin–orbit coupling, and no thermal or zero-point term. A cell's highest filled and lowest empty Kohn–Sham levels are given where they lie at the guest, shifted for its images, which can put them outside the gap.", "cells": "The film is modelled by 6 periodic cells, with no surface, which were chosen from 10 for a low energy and a wide gap. First a learned NEP potential quenched them from the melt at a median rate of about 0.5 K/ps under 0.3 GPa, and the learned PET-MAD-S 1.6 annealed those. r²SCAN, in an earlier build of our DFT code, then aged each by keeping whichever of over 100 local disturbances lowered it, and r²SCAN+rVV10 relaxed it to zero stress. This record uses 3 of them. ", "check_against_measurements": "This film and charge haven't been checked. In the method's main check, which it missed, singly charged ions' barriers in SiO₂ and As₂Se₃ were about a quarter too low. Six looser comparisons were from 56% too low to 31% too high, and four disputed or doubtful measurements were missed by factors of 2 to 9.", "known_errors": "Cells' barriers scatter by a median 21% of their mean. A missed chain leaves a barrier too high, and a missed site too low. Searched twice as hard from another seed, 11 barriers under 2.8 eV moved by a mean of 7% (37% at worst). Higher ones are usually too high: 11 moved by a mean of 12% (39% at worst), mostly downwards. The RPA, at r²SCAN's structures, differed from 113 full shells' barriers by a mean of 4%, and VASP's r²SCAN from 14 barriers by 1%. In cells four times as large, 9 barriers at charge +1 moved by a mean of 1.4%, and 3 other saddles weren't found again. Real films have rarer and deeper traps, and other defects, than a few small cells do.", "film_alone": {"atoms_in_a_cell": {"Ge": 34, "Se": 68}, "density_g_per_cm3": 4.15, "r²SCAN_permittivity_at_Γ_as_a_median_of_three_cells": {"static": 7.86, "optical": 5.7}, "flaws_summed_over_these_cells": {"Ge with 2 bonds": 5, "Ge with 3 bonds": 3, "Se with 3 bonds": 4, "Se with 1 bonds": 1}}, "definitions": "A cell's barrier is the highest top on the lowest chain of hops found that takes the guest from its lowest site to a site at least 10 Å away, and counts from the lowest site. The search, in r²SCAN, pulled the guest from the low sites in many directions, ran elastic bands between some of them, converged the saddles that mattered, and relaxed to both sides of each. The other methods were run only at the first site and r²SCAN's one or two highest tops, so they can miss their own highest. It's that atom's own barrier, with no field and no other defect. The charge is the whole cell's, and the barrier has no correction for its images. The film's strain energy is that of its atoms as they stand, with the guest taken away, over the untouched film. Its lasting change compares the last site with the first, each emptied and relaxed. Two of the film's atoms count as bonded up to 0.33 Å over their covalent radii's sum, unless both are Si, Ge, B or P and they share two or more N, O or C neighbours. A bond is listed as broken or made only if their distance also changes by over 0.5 Å, and a metal's contacts with metals, Si or Ge aren't listed.", "this_charge's_mean_energy_over_the_stablest_at_mid-gap_eV": {"r²SCAN": 0.0, "HSE06": 0.0}, "methods_spread_percent_of_r²SCAN's": 24, "methods_agree_on_the_cells'_order": true, "rates": {"about": "log₁₀ of the rate a second of such a move, from each method's mean barrier, with an assumed prefactor of 10¹³ a second, no field, and the film and the charge unchanged. An error of 0.2 eV is 1.5 powers of ten at 400 °C.", "100 °C": {"r²SCAN": -32.8, "r²SCAN+rVV10": -32.1, "PBEsol": -25.2, "HSE06": -36.0, "DD-PBE0": -34.1, "r²SCAN's_slowest_and_fastest_cells": [-43.8, -23.3]}, "400 °C": {"r²SCAN": -12.4, "r²SCAN+rVV10": -12.0, "PBEsol": -8.2, "HSE06": -14.2, "DD-PBE0": -13.1, "r²SCAN's_slowest_and_fastest_cells": [-18.5, -7.1]}}, "by_cell": {"cell 1": {"search": "322 pulls (129 of them drawing together atoms of the film that had lost a bond) and 13 bands met 321 sites and 11 converged saddles, in 23,307 force calls, of which the last 7,920 gained little or nothing.", "r²SCAN": {"lowest_site": {"film's_bonds_changed": {"broken": {"Ge–Se": 4, "Se–Se": 1}, "made": {"Ge–Ge": 1, "Ge–Se": 1, "Se–Se": 1}}, "neighbours_Å": "Se 2.51, Se 2.52, Se 2.55, Se 2.57, Se 2.79, Se 2.85, Se 2.96", "guest's_Bader_charge_e": 1.89, "cell's_moment_μB": 0, "lowest_empty_level": {"share_on_the_guest": 0.36}, "film's_strain_energy_eV": 4.59, "atoms_within_3.6_Å_of_the_guest_xyz": "Se 0.48 -2.33 -0.79; Se -1.98 0.98 -1.21; Se -0.30 1.67 1.90; Se -1.38 -1.56 1.52; Se 1.44 2.24 -0.81; Se 0.69 -0.90 -2.62; Se 2.74 -0.40 1.05; Ge -1.72 -0.64 -2.90; Ge -1.80 0.22 2.99"}, "highest_top": {"distance_from_the_lowest_site_Å": 9.9, "film's_bonds_changed_since_then": {"broken": {"Ge–Se": 5, "Ge–Ge": 1, "Se–Se": 1}, "made": {"Ge–Se": 5, "Se–Se": 1}}, "neighbours_Å": "Se 2.44, Se 2.52, Se 2.54, Ge 2.61, Se 2.68, Ge 3.27", "guest's_Bader_charge_e": 1.7, "cell's_moment_μB": 0, "lowest_empty_level": {"share_on_the_guest": 0.4}, "film's_strain_energy_eV": 4.92, "atoms_within_3.6_Å_of_the_guest_xyz": "Se -1.46 -1.93 -0.32; Se 1.78 1.78 -0.16; Se -1.77 1.44 1.11; Ge -0.34 0.85 -2.45; Se 2.08 -1.61 0.52; Ge 2.64 0.51 1.62; Ge -1.39 -1.15 2.73; Se 0.84 -1.23 -3.03"}, "hops": [{"top_eV": 2.45, "neighbours_at_the_top_Å": "Se 2.40, Se 2.48, Se 2.53, Se 2.57, Se 2.74", "next_site_eV": 0.2, "neighbours_there_Å": "Se 2.30, Se 2.51, Se 2.63, Se 2.65, Ge 2.72, Se 2.73", "guest_moves_Å": 1.8, "film's_largest_move_Å": 5.5, "lesser_sites_passed": 8}, {"top_eV": 2.71, "top_is": "the highest point of a pull or a band, as no saddle converged", "neighbours_at_the_top_Å": "Se 2.47, Se 2.47, Se 2.55, Se 2.70, Se 2.79, Se 3.33", "next_site_eV": 2.06, "neighbours_there_Å": "Se 2.34, Se 2.51, Se 2.56, Se 2.67, Se 2.76, Se 3.48", "guest_moves_Å": 1.5, "film's_largest_move_Å": 1.7}, {"top_eV": 3.27, "top_is": "the highest point of a pull or a band, as no saddle converged", "neighbours_at_the_top_Å": "Se 2.38, Se 2.60, Se 2.61, Se 2.61, Se 2.70, Se 3.49", "next_site_eV": 0.07, "neighbours_there_Å": "Se 2.40, Se 2.46, Se 2.47, Se 2.66, Se 2.78, Ge 3.00, Se 3.04", "guest_moves_Å": 4.4, "film's_largest_move_Å": 2.0, "lesser_sites_passed": 4}, {"top_eV": 3.26, "neighbours_at_the_top_Å": "Se 2.37, Se 2.50, Ge 2.60, Se 2.60, Se 2.63, Ge 2.91", "next_site_eV": 1.97, "neighbours_there_Å": "Se 2.50, Se 2.51, Se 2.57, Ge 2.61, Se 2.66, Se 2.78", "guest_moves_Å": 2.7, "film's_largest_move_Å": 2.5, "lesser_sites_passed": 7}, {"top_eV": 3.28, "neighbours_at_the_top_Å": "Se 2.44, Se 2.52, Se 2.54, Ge 2.61, Se 2.68, Ge 3.27", "next_site_eV": 1.79, "neighbours_there_Å": "Se 2.44, Se 2.47, Se 2.52, Se 2.64, Ge 2.81, Se 2.83, Ge 3.12", "guest_moves_Å": 2.2, "film's_largest_move_Å": 2.1, "lesser_sites_passed": 1}, {"top_eV": 2.56, "top_is": "the highest point of a pull or a band, as no saddle converged", "neighbours_at_the_top_Å": "Se 2.43, Se 2.47, Se 2.54, Se 2.54, Se 2.74, Ge 2.98, Ge 3.05", "next_site_eV": 1.21, "neighbours_there_Å": "Se 2.38, Se 2.39, Se 2.48, Ge 2.60, Se 2.63", "guest_moves_Å": 0.8, "film's_largest_move_Å": 1.1}], "film's_bonds_changed_at_the_end": {"broken": {"Ge–Se": 4, "Ge–Ge": 1, "Se–Se": 1}, "made": {"Ge–Se": 5, "Se–Se": 1}}, "lasting_change_in_the_film_eV": -1.21}}, "cell 2": {"search": "3 paths that a learned potential proposed, 292 pulls (129 of them drawing together atoms of the film that had lost a bond) and 10 bands met 248 sites and 30 converged saddles, in 21,956 force calls, of which the last 4,107 gained little or nothing.", "r²SCAN": {"lowest_site": {"film's_bonds_changed": {"broken": {"Ge–Se": 3}, "made": {"Ge–Se": 1}}, "neighbours_Å": "Se 2.29, Se 2.43, Se 2.51, Se 2.79, Se 2.80", "guest's_Bader_charge_e": 1.78, "cell's_moment_μB": 0, "film's_strain_energy_eV": 4.48, "atoms_within_3.6_Å_of_the_guest_xyz": "Se -1.38 -1.37 1.20; Se 2.22 -0.40 0.90; Se -0.18 2.33 0.91; Se -1.97 0.36 -1.94; Se 0.56 -1.33 -2.40; Ge 2.25 1.92 1.72"}, "highest_top": {"distance_from_the_lowest_site_Å": 10.8, "film's_bonds_changed_since_then": {"broken": {"Ge–Se": 12, "Se–Se": 1}, "made": {"Ge–Se": 8, "Se–Se": 2}}, "neighbours_Å": "Se 2.46, Se 2.50, Ge 2.58, Se 2.62, Se 2.63, Se 2.66", "guest's_Bader_charge_e": 1.79, "cell's_moment_μB": 0, "lowest_empty_level": {"share_on_the_guest": 0.27}, "film's_strain_energy_eV": 6.02, "atoms_within_3.6_Å_of_the_guest_xyz": "Se 1.03 -1.75 -1.39; Se -2.13 0.92 -0.94; Ge -0.52 1.46 2.06; Se 1.97 -0.48 1.66; Se 1.02 2.39 -0.39; Se -1.25 -1.39 1.90"}, "hops": [{"top_eV": 2.37, "top_is": "the highest point of a pull or a band, as no saddle converged", "neighbours_at_the_top_Å": "Se 2.45, Se 2.61, Se 2.64, Ge 2.66, Se 2.68, Ge 2.80, Se 3.08, Ge 3.12", "next_site_eV": 1.59, "neighbours_there_Å": "Se 2.40, Ge 2.66, Ge 2.70, Se 2.71, Se 2.75, Se 2.76, Ge 2.81, Ge 2.85", "guest_moves_Å": 5.0, "film's_largest_move_Å": 1.6, "lesser_sites_passed": 7}, {"top_eV": 2.28, "neighbours_at_the_top_Å": "Se 2.40, Ge 2.67, Se 2.73, Se 2.76, Se 2.77, Ge 2.81, Ge 2.83, Ge 3.14", "next_site_eV": 0.15, "neighbours_there_Å": "Se 2.30, Se 2.49, Se 2.58, Ge 2.70, Se 2.82, Se 2.85", "guest_moves_Å": 1.7, "film's_largest_move_Å": 1.5}, {"top_eV": 1.97, "top_is": "a site with next to no barrier beside it", "neighbours_at_the_top_Å": "Se 2.33, Se 2.58, Se 2.65, Se 2.68, Ge 2.72, Ge 2.74, Ge 3.19", "next_site_eV": 1.39, "neighbours_there_Å": "Se 2.37, Se 2.42, Ge 2.67, Ge 2.73, Se 2.73, Se 2.98, Se 3.15", "guest_moves_Å": 2.3, "film's_largest_move_Å": 1.6, "lesser_sites_passed": 2}, {"top_eV": 2.07, "neighbours_at_the_top_Å": "Se 2.50, Se 2.52, Se 2.56, Se 2.60, Se 2.69, Ge 2.75, Ge 2.86", "next_site_eV": 0.92, "neighbours_there_Å": "Se 2.50, Se 2.53, Ge 2.59, Se 2.59, Se 2.73, Se 2.77, Ge 2.77", "guest_moves_Å": 1.6, "film's_largest_move_Å": 1.5, "lesser_sites_passed": 1}, {"top_eV": 1.9, "top_is": "the highest point of a pull or a band, as no saddle converged", "neighbours_at_the_top_Å": "Se 2.31, Se 2.53, Se 2.59, Ge 2.61, Se 2.71, Se 3.15, Ge 3.41", "next_site_eV": 1.49, "neighbours_there_Å": "Se 2.42, Se 2.51, Se 2.56, Se 2.62, Ge 2.71, Se 2.72", "guest_moves_Å": 1.9, "film's_largest_move_Å": 1.8, "lesser_sites_passed": 1}, {"top_eV": 2.68, "neighbours_at_the_top_Å": "Se 2.46, Se 2.50, Ge 2.58, Se 2.62, Se 2.63, Se 2.66", "next_site_eV": 2.15, "neighbours_there_Å": "Se 2.43, Se 2.50, Se 2.52, Se 2.56, Ge 2.67, Se 2.73", "guest_moves_Å": 3.4, "film's_largest_move_Å": 2.0, "lesser_sites_passed": 3}], "film's_bonds_changed_at_the_end": {"broken": {"Ge–Se": 11, "Se–Se": 1}, "made": {"Ge–Se": 10, "Se–Se": 2}}, "lasting_change_in_the_film_eV": 0.96}}, "cell 3": {"search": "254 pulls (97 of them drawing together atoms of the film that had lost a bond) and 5 bands met 243 sites and 9 converged saddles, in 17,767 force calls, of which the last 8,179 gained little or nothing.", "r²SCAN": {"lowest_site": {"film's_bonds_changed": {"broken": {"Ge–Se": 1, "Se–Se": 1}}, "neighbours_Å": "Se 2.38, Se 2.46, Se 2.53, Se 2.58, Se 2.66", "guest's_Bader_charge_e": 1.88, "cell's_moment_μB": 0, "lowest_empty_level": {"share_on_the_guest": 0.28}, "film's_strain_energy_eV": 4.6, "atoms_within_3.6_Å_of_the_guest_xyz": "Se -0.65 -1.65 1.59; Se 2.36 -0.11 -0.69; Se -0.85 -1.11 -2.11; Se -1.36 1.84 -1.19; Se 0.31 1.80 1.92; Ge -0.21 3.36 0.13; Ge -1.09 0.16 3.32"}, "highest_top": {"distance_from_the_lowest_site_Å": 4.8, "film's_bonds_changed_since_then": {"broken": {"Ge–Se": 3}, "made": {"Ge–Se": 3, "Se–Se": 1}}, "neighbours_Å": "Se 2.26, Se 2.39, Se 2.47, Se 2.72, Se 2.94", "guest's_Bader_charge_e": 1.72, "cell's_moment_μB": 0, "film's_strain_energy_eV": 5.61, "atoms_within_3.6_Å_of_the_guest_xyz": "Se 1.68 -0.45 -1.44; Se -0.50 2.18 -0.85; Se 1.55 0.81 1.74; Se -1.18 -1.33 2.06; Se -1.49 -2.27 -1.14; Ge 0.47 -0.34 3.50"}, "hops": [{"top_eV": 1.68, "neighbours_at_the_top_Å": "Se 2.42, Se 2.51, Se 2.52, Ge 2.55, Se 2.70", "next_site_eV": 0.21, "neighbours_there_Å": "Se 2.28, Se 2.46, Se 2.48, Se 2.54, Ge 2.91", "guest_moves_Å": 1.0, "film's_largest_move_Å": 1.9, "lesser_sites_passed": 6}, {"top_eV": 2.2, "neighbours_at_the_top_Å": "Se 2.27, Se 2.50, Se 2.57, Ge 2.67, Se 2.75", "next_site_eV": 0.8, "neighbours_there_Å": "Se 2.31, Se 2.48, Ge 2.60, Se 2.69, Se 2.75, Se 2.89", "guest_moves_Å": 2.2, "film's_largest_move_Å": 1.9}, {"top_eV": 4.2, "top_is": "the highest point of a pull or a band, as no saddle converged", "neighbours_at_the_top_Å": "Se 2.26, Se 2.39, Se 2.47, Se 2.72, Se 2.94", "next_site_eV": 2.77, "neighbours_there_Å": "Se 2.32, Se 2.42, Se 2.55, Se 2.61, Se 2.80, Ge 3.07", "guest_moves_Å": 3.0, "film's_largest_move_Å": 3.4, "lesser_sites_passed": 1}, {"top_eV": 4.04, "neighbours_at_the_top_Å": "Se 2.28, Se 2.62, Se 2.69, Se 2.76, Se 2.84, Se 3.00", "next_site_eV": 2.47, "neighbours_there_Å": "Se 2.25, Se 2.65, Se 2.66, Se 2.76, Se 2.84, Se 2.95, Ge 3.18, Se 3.42", "guest_moves_Å": 2.3, "film's_largest_move_Å": 3.2, "lesser_sites_passed": 6}, {"top_eV": 3.67, "neighbours_at_the_top_Å": "Se 2.36, Se 2.60, Se 2.61, Se 2.65, Se 2.71, Se 2.98", "next_site_eV": 2.02, "neighbours_there_Å": "Se 2.29, Se 2.56, Se 2.58, Se 2.77, Ge 2.86, Se 2.98, Se 3.17", "guest_moves_Å": 1.4, "film's_largest_move_Å": 1.5, "lesser_sites_passed": 1}, {"top_eV": 3.3, "top_is": "the highest point of a pull or a band, as no saddle converged", "neighbours_at_the_top_Å": "Se 2.40, Se 2.42, Se 2.44, Se 2.53, Se 3.26, Se 3.40", "next_site_eV": 2.76, "neighbours_there_Å": "Se 2.45, Se 2.52, Se 2.53, Se 2.59, Se 2.80, Se 2.85", "guest_moves_Å": 3.5, "film's_largest_move_Å": 3.2, "lesser_sites_passed": 1}], "film's_bonds_changed_at_the_end": {"broken": {"Ge–Se": 6}, "made": {"Ge–Se": 5}}, "lasting_change_in_the_film_eV": 0.7}}}, "doubts": ["Some of these results are doubtful; see the notes after them."], "notes_on_the_results": {"doubts": ["At the lowest site in cell 1, the guest binds to or undoes a flaw of the cell's own (Ge with 2 bonds, Se with 3 bonds), which may hold some of the charge, and may be rarer in a real film.", "In cell 2 the guest leaves the film damaged, so a lower way probably exists, which may be a collective one.", "The highest top in cell 3 is the highest point of a pull or a band, as no saddle converged, so it's rough.", "At the lowest site in cell 3, the guest binds to or undoes a flaw of the cell's own (Se with 1 bonds), which may hold some of the charge, and may be rarer in a real film."]}, "run_times": ["further relaxations at one charge, in r²SCAN at the searches' cutoff, in our DFT code, 3 runs (103 atoms): 175 to 195 s each on one H100.", "a stretch of the search for hops, in r²SCAN at the searches' cutoff, in our DFT code, 7 runs (103 atoms): 422 to 2,710 s each on one H100.", "searches for saddles and their ends with a learned potential, and not DFT, 6 runs (103 atoms): 450 to 947 s each on one shared H100.", "single points in r²SCAN, with the search for lower states, in our DFT code, 12 runs (102 to 103 atoms): 431 to 5,730 s each on 8 vCPUs (AMD EPYC 9755).", "single points in r²SCAN, then r²SCAN+rVV10, then PBEsol, with the search for lower states, in our DFT code, 8 runs (103 atoms): 750 to 2,771 s each on 8 vCPUs (AMD EPYC 9755).", "single points in HSE06, then DD-PBE0, with the search for lower states, in our DFT code, 8 runs (103 atoms): 54 to 75 s each on one H100.", "relaxations of the film with the guest taken out, in r²SCAN at the searches' cutoff, in our DFT code, 3 runs (102 atoms): 1,034 to 2,020 s each on 4 vCPUs (AMD EPYC 9755).", "saddles from proposed paths, in r²SCAN at the searches' cutoff, in our DFT code (103 atoms): 178 s on one H100.", "bands that could complete a lower chain, in r²SCAN at the searches' cutoff, in our DFT code (103 atoms): 61 s on one H100."]}